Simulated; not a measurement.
{"formula": "Sr2V0.875Ti0.125O4", "space_group": "I4/mmm", "property": "random alloy", "of": {"alloy": "Sr2V1-xTixO4", "x": 0.125}, "method": {"name": "r²SCAN+U (U = 1 eV on V and 1.4 eV on Ti) on a special quasirandom cell of 112 atoms, at 0 K and without the entropy of mixing; the gap is HSE06's without spin–orbit coupling, from that cell's highest filled level to its lowest empty one", "program": "The DFT code, and icet 4.0 for the arrangement", "known_error": "In our tests on seven magnetic oxides of Ti or V, HSE06's gap was 0.9 to 2.2 eV wider than the measured one."}, "notes": ["The gap is that of one small arrangement, whose outermost levels may lie on a few atoms, so it can differ in a larger cell.", "In our tests two codes' mixing energies differed by up to 1.3 meV per atom, which here would be 0.08 eV in the interaction parameter.", "HSE06 can hold up the moments of an open d shell, and open a false gap in a compound that is really a metal, or make a real gap far too wide.", "r²SCAN+U can choose the wrong magnetic order for an end member, or give one to a crystal that really has none.", "The cell holds only 2 Ti atoms, so it is a rough stand-in for a random alloy.", "The distances are means over each shared site's 6 nearest atoms.", "The formation energy is relative to fcc Sr (ferromagnetic in r²SCAN, unlike the real metal; the moments lower that metal by about 8 meV per Sr atom), V's fitted energy, Ti's fitted energy and O₂'s fitted energy."], "caution": "Some of these results are doubtful; see the notes after them.", "values": {"band_gap_eV": 2.45, "mixing_energy_meV_per_atom": -0.7, "interaction_parameter_eV_per_shared_site": -0.047, "formation_energy_eV_per_atom": -3.057, "net_spin_moment_μB_per_atom": 0.0, "mean_sizes_of_spin_moments_in_atomic_spheres_μB": {"V": 0.77}, "density_g_per_cm3": 5.14, "volume_Å3_per_atom": 13.38, "volume_above_vegards_law_percent": 0.0, "mean_nearest_neighbour_distances_Å": {"V–O": 1.94, "Ti–O": 1.96}}, "structure": {"cell": {"a": 3.9, "c": 12.317}, "sites": [["Sr", "4e", 0, 0, 0.3587], [{"V": 0.875, "Ti": 0.125}, "2a", 0, 0, 0], ["O", "4c", 0, 0.5, 0], ["O", "4e", 0, 0, 0.1555]], "relaxed_in": "r²SCAN+U", "starting_structure": "one between the relaxed Sr2VO4 and Sr2TiO4, both begun in the structure of Sr2VO4, which is a measured one from the Crystallography Open Database"}, "ground_state": {"method": "r²SCAN+U", "program": "dft", "energy_above_hull_meV_per_atom": 0}, "notes_on_the_results": {"notes": ["Those differ slightly, which adds to the error of any difference between the runs, and can by itself fail a check.", "The cell's spins were started in the antiferromagnetic order that was found for Sr2VO4, with its ions' orbitals filled as in the end members. No other start was tried, so a lower state may exist, and a real alloy's spins may be disordered. The mixing energy is taken from each end member's own lowest state, which for Sr2TiO4 has no moments.", "A U can give moments to a compound with one d electron that really has none, as it does the metal SrVO₃, and VO₂, whose ions really pair. An end member here has similarly small moments, so the alloy's values may share that doubt.", "The structure is the supercell's average, in Sr2VO4's symmetry, and the atoms lie up to 0.07 Å from its sites. A learned potential took the relaxation's first steps, and DFT finished it."]}, "run_times": {"this_property": ["r²SCAN+U single point, 20 runs: from 5 s (7 atoms, 100 k-points, spin-polarised) to 1.9 min (14 atoms, 256 k-points, spin-polarised) on 4 vCPUs, summing to 7.6 min.", "r²SCAN+U single point (14 atoms, 144 k-points, spin-polarised, light settings): 7 s on 16 vCPUs (AMD EPYC).", "r²SCAN+U single point (14 atoms, 50 k-points, spin-polarised): 3 s on one H100 GPU.", "r²SCAN+U search for the lowest filling of the orbitals, 5 runs (spin-polarised, light settings): from 4 s to 21 min (both of those: 14 atoms, 3×3×3 k-mesh) on 4 vCPUs, summing to 27 min.", "r²SCAN+U relaxation, 2 runs (spin-polarised): 24 s (7 atoms, 243 k-points, 7 steps) and 77 s (14 atoms, 120 k-points, 16 steps) on 4 vCPUs (Intel Xeon).", "r²SCAN+U relaxation, 2 runs (14 atoms, spin-polarised): 4 s (120 k-points, 3 steps) and 4 s (200 k-points, 6 steps) on one H100 GPU.", "r²SCAN+U relaxation, 2 runs (14 atoms, spin-polarised): 17 s (200 k-points, 2 steps) and 40 s (120 k-points, 14 steps) on 16 vCPUs (AMD EPYC).", "r²SCAN+U single point (14 atoms, 48 k-points, spin-polarised): 49 s on 4 vCPUs (Intel Xeon Platinum 8375C).", "r²SCAN+U single point with band energies, 3 runs (14 atoms, 200 k-points, spin-polarised): from 22 s (bands at 17 k-points) to 68 s (bands at 128 k-points) on 4 vCPUs (Intel Xeon), summing to 2.1 min.", "The learned potential PET-MAD, first guess at the structure, which DFT may not use (7 atoms): 16 s on 4 vCPUs (AMD EPYC).", "r²SCAN+U single point, 2 runs (7 atoms): 8 s (100 k-points, spin-polarised) and 11 s (400 k-points) on 4 vCPUs (AMD EPYC).", "r²SCAN+U single point (112 atoms, 48 k-points, spin-polarised): 14 min on 16 vCPUs (AMD EPYC).", "r²SCAN+U relaxation (7 atoms, 100 k-points, 5 steps): 8 s on 4 vCPUs (AMD EPYC).", "r²SCAN+U relaxation (112 atoms, 18 k-points, spin-polarised, 5 steps): 7.7 min on 16 vCPUs (AMD EPYC).", "r²SCAN+U single point with band energies, 2 runs (7 atoms, 400 k-points): 8 s (bands at 21 k-points) and 10 s (bands at 60 k-points) on 4 vCPUs (AMD EPYC).", "r²SCAN+U single point with band energies, 2 runs (112 atoms, 48 k-points, spin-polarised): 21 min (bands at 44 k-points) and 33 min (bands at 96 k-points) on 16 vCPUs (AMD EPYC).", "The learned potential PET-OMat, relaxations of the shaken end members, with the choice of their supercell (112 atoms): 50 s on 4 vCPUs (AMD EPYC).", "icet and the learned potential PET-OMat, search for a special quasirandom structure, and its relaxation to start DFT from (112 atoms): 32 s on 4 vCPUs (AMD EPYC).", "HSE06 single point with band energies (112 atoms, 4 k-points, bands at 2 k-points, spin-polarised): 3.7 h on 32 vCPUs (Intel Xeon).", "PBEsol+U single point, 2 runs (112 atoms, 4 k-points, spin-polarised): 42 to 49 s each on 16 vCPUs (AMD EPYC).", "PBEsol+U search for the lowest filling of the orbitals (112 atoms, 4 k-points, spin-polarised, light settings): 11 min on 16 vCPUs (AMD EPYC).", "HSE06 single point with band energies (112 atoms, 4 k-points, bands at 2 k-points, spin-polarised): 11 min on 32 vCPUs (AMD EPYC).", "Together these used 152 vCPU-hours and 11 s of an H100.", "Its runs, timed or not, include those on its pure end members."]}}